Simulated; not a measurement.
{"formula": "KTlPb2Cl6", "space_group": "R3", "property": "refractive index and optical absorption", "method": {"name": "r²SCAN+rVV10 by independent particles, moved to HSE06's gap, without excitons, local fields, phonons or spin–orbit coupling", "program": "dft", "known_error": "In our tests on 54 crystals with direct gaps over 1.2 eV, it missed the refractive index measured below the gap by 3% on average, while Abbe numbers were about a quarter too high, and absorption near the edge was often only half the measured."}, "notes": ["The onsets share the error of HSE06's gap. In our tests on 56 compounds of Tl, Pb or Bi, HSE06 without spin–orbit coupling missed the measured gap by 0.5 eV on average, and was usually too wide.", "If this is a halide perovskite, its gap with the coupling is far too narrow: in our tests by 0.5 eV with germanium, and in static cubic cells by 1.1 to 2.1 with tin and 1.5 with lead.", "Coordinates of k are in the reciprocal axes of the conventional cell.", "The remaining notes are on the crystal's structure and ground state.", "Without spin–orbit coupling, the gap in r²SCAN+rVV10 of a halide of Tl or Pb is typically about 10% too narrow.", "With spin–orbit coupling a gap in r²SCAN+rVV10 is usually too narrow, so it needn't be nearer the real one than the gap without."], "caution": "Some of these results are doubtful; see the notes after them.", "structure": {"cell": {"a": 7.827, "c": 18.131}, "sites": [["K", "3a", 0, 0, 0], ["Tl", "3a", 0, 0, 0.4941], ["Pb", "3a", 0, 0, 0.2278], ["Pb", "3a", 0, 0, 0.7244], ["Cl", "9b", 0.0693, 0.3733, 0.2921], ["Cl", "9b", 0.0818, 0.7157, 0.7963]], "relaxed_in": "r²SCAN+rVV10", "starting_structure": "a calculated one from the Alexandria database"}, "values": {"refractive_index_at_long_wavelengths": 1.94, "electronic_permittivity": 3.77, "refractive_index_at_589_nm": 2.01, "refractive_index_at_589_nm_by_polarisation": {"across c": 2.03, "along c": 1.98}, "birefringence_at_long_wavelengths": 0.04, "birefringence_at_589_nm": 0.044, "abbe_number": 19, "onset_of_direct_absorption_at_1_per_μm_eV": 4.21, "onset_above_band_gap_eV": 0.08, "onset_of_direct_absorption_at_10_per_μm_eV": 4.4, "direct_absorption_at_589_nm_per_μm": 0, "efficiency_of_an_ideal_solar_cell_0.5_μm_thick_by_direct_absorption_percent": 0.0}, "ground_state": {"method": "r²SCAN+rVV10", "program": "dft", "energy_above_hull_meV_per_atom": 56, "magnetic_order": "none"}, "notes_on_the_results": {"notes": ["Every transition is moved up by 0.45 eV, which makes the least direct gap 4.21 eV, as in HSE06. The band gap in HSE06 is 4.13 eV, and without phonons nothing is absorbed between the two.", "The transition across r²SCAN+rVV10's least direct gap, at a point near k = (0.06, 0.02, 0.04), is allowed: its Kane energy 2|p|²/m is 2.25 eV, as a mean over polarisations (2.6 across c and 1.5 along c). Another strong transition lies only 0.07 eV higher, and isn't counted.", "Up to 11 eV, the mean ε₂, smoothed by 0.1 eV, has peaks of 3.5 at 4.8 eV, 6.0 at 6.0 eV and 6.0 at 6.8 eV.", "Spin–orbit coupling, which is left out, narrows the least direct gap by 1.18 eV, and may move the onsets by as much. A solar cell's efficiency could be far from this one."]}, "run_times": {"this_property": ["HSE06 single point with band energies (10 atoms, 16 k-points, bands at 5 k-points): 22 s on 16 vCPUs (Intel Xeon).", "r²SCAN+rVV10 single point with independent-particle optics (10 atoms, 4×4×4 k-mesh, 102 bands, k·p interpolation between the k-points): 33 s on 4 vCPUs (Intel Xeon).", "r²SCAN+rVV10 single point with independent-particle optics (10 atoms, 4×4×4 k-mesh, 1 k-point for the optics, 27 empty bands): 26 s on 4 vCPUs (Intel Xeon).", "Together these used 9.8 vCPU-minutes."]}}